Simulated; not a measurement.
{"formula": "Ba2Co2F11", "space_group": "P3_2", "property": "electric field gradients and quadrupole couplings", "method": {"name": "r²SCAN+U (U = 2.3 eV on Co)", "program": "dft", "known_error": "In our tests on 74 crystals, none a known magnet or with a U, 83 quadrupole couplings lay typically 10% from the measured ones, but small ones can be far off, and in four salts with nearly degenerate d orbitals Fe's Mössbauer splittings were mostly 1.6 to 3 times too large."}, "notes": ["The gradients are for atoms at rest. Vzz is the tensor's principal value of largest size. A coupling is the size of eQVzz/h, for the isotope's tabulated quadrupole moment Q (Stone, IAEA, INDC(NDS)-0833, 2021). A site's number counts its element's sites in the structure's order.", "The gradients are those of the magnetic state, whose order, uneven filling of the orbitals or slight distortion can give a site a gradient or an asymmetry that the structure's symmetry forbids. Where it makes a site's atoms differ, the largest is given. An NQR line leaves out the hyperfine field of that order, which would split it.", "The remaining notes are on the crystal's structure and ground state.", "In our tests on five chlorides and bromides, the gap in r²SCAN with a U was up to 1.5 eV too narrow. We have tested no fluoride, whose gap may be several eV too narrow.", "r²SCAN+U can choose the wrong magnetic order, or give one to a crystal that really has none."], "caution": "Some of these results are doubtful; see the notes after them.", "structure": {"cell": {"a": 7.5, "c": 14.23}, "sites": [["Ba", "3a", 0.0215, 0.2261, 0], ["Ba", "3a", 0.496, 0.1677, 0.8293], ["Co", "3a", -0.0043, 0.7168, 0.9529], ["Co", "3a", 0.0828, 0.5348, 0.7715], ["F", "3a", -0.0192, 0.5491, 0.6524], ["F", "3a", 0.0382, 0.6126, 0.2356], ["F", "3a", 0.0196, 0.1412, 0.5623], ["F", "3a", 0.1647, 0.7908, 0.0657], ["F", "3a", 0.1697, 0.6171, 0.9113], ["F", "3a", 0.1983, 0.0302, 0.6791], ["F", "3a", 0.2273, 0.5494, 0.4232], ["F", "3a", 0.3843, 0.1003, 0.1648], ["F", "3a", 0.4003, 0.2931, 1.0175], ["F", "3a", 0.3831, 0.26, 0.4899], ["F", "3a", 0.553, 0.3862, 0.6728]], "relaxed_in": "r²SCAN+U (U = 2.3 eV on Co)", "starting_structure": "a calculated one from the Materials Project"}, "values": {"sites": {"Ba1": {"Vzz_1e21_V_per_m2": 13.4, "asymmetry": 0.95, "isotope": "137Ba", "quadrupole_coupling_size_MHz": 76.6, "highest_NQR_line_MHz": 43.7}, "Ba2": {"Vzz_1e21_V_per_m2": -7.88, "asymmetry": 0.68, "isotope": "137Ba", "quadrupole_coupling_size_MHz": 44.9, "highest_NQR_line_MHz": 24.1}, "Co1": {"Vzz_1e21_V_per_m2": 18.5, "asymmetry": 0.41, "Vzz_axis": "at 27° to its shortest bond (to F)", "isotope": "59Co", "quadrupole_coupling_size_MHz": 188, "highest_NQR_line_MHz": 39.6}, "Co2": {"Vzz_1e21_V_per_m2": 16.5, "asymmetry": 0.31, "Vzz_axis": "towards a neighbouring F", "isotope": "59Co", "quadrupole_coupling_size_MHz": 167, "highest_NQR_line_MHz": 35.5}, "F1": {"Vzz_1e21_V_per_m2": 8.98, "asymmetry": 0.28}, "F2": {"Vzz_1e21_V_per_m2": 26.2, "asymmetry": 0.11}, "F3": {"Vzz_1e21_V_per_m2": 7.37, "asymmetry": 0.52}, "F4": {"Vzz_1e21_V_per_m2": 12.7, "asymmetry": 0.12}, "F5": {"Vzz_1e21_V_per_m2": 7.06, "asymmetry": 0.71}, "F6": {"Vzz_1e21_V_per_m2": 7.67, "asymmetry": 0.15}, "F7": {"Vzz_1e21_V_per_m2": 9.58, "asymmetry": 0.44}, "F8": {"Vzz_1e21_V_per_m2": 8.64, "asymmetry": 0.41}, "F9": {"Vzz_1e21_V_per_m2": 22.1, "asymmetry": 0.05}, "F10": {"Vzz_1e21_V_per_m2": -6.33, "asymmetry": 0.62}, "F11": {"Vzz_1e21_V_per_m2": 7.1, "asymmetry": 0.32}}}, "ground_state": {"method": "r²SCAN+U", "program": "dft", "energy_above_hull_meV_per_atom": 137, "magnetic_order": "ferrimagnetic"}, "notes_on_the_results": {"notes": ["By Löwdin's projections, Co1's d orbitals hold 6.71 electrons, and dxy + dx²−y² − (dxz + dyz)/2 − dz² is +0.74, with z along the axis of Vzz; Co2's d orbitals hold 6.72 electrons, and dxy + dx²−y² − (dxz + dyz)/2 − dz² is +0.72, with z along the axis of Vzz. These counts move charge from anions to cations, so they compare only between sites with like neighbours, and to about 0.03 electron. A positive imbalance makes Vzz more positive, but uneven p orbitals, which aren't counted, often outweigh it.", "Where the asymmetry is near 1, Vzz's sign and axis say little.", "The remaining notes are on the crystal's structure and ground state.", "The crystal's relaxation moved far from the starting structure.", "Another structure of this formula, one from the Materials Project in space group P3_2 too but with its atoms arranged differently, lies 31 meV per atom below the crystal.", "The electrons with a U may settle in several states, and this is the lowest that a search found in this cell."]}, "run_times": {"this_property": ["r²SCAN+U single point with electric field gradients (45 atoms, 72 k-points, spin-polarised): 3.4 min on 16 vCPUs (AMD EPYC).", "r²SCAN+U single point (45 atoms, 72 k-points, spin-polarised): 3.5 min on 16 vCPUs (AMD EPYC).", "Together these used 1.8 vCPU-hours."]}}